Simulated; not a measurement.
{"formula": "Hf2Pd3Cu", "space_group": "P4mm", "property": "optical response and colour of a metal", "method": {"name": "r²SCAN", "program": "dft", "known_error": "In our tests on 21 metals, its reflectance near 633 nm missed the measured one by 4 percentage points in the median, but by 19 to 28 in copper, TiN and AuAl₂, and in an earlier test by 38 in VN."}, "notes": ["The spectrum is that of independent particles, without local fields or spin–orbit coupling. The free electrons' damping isn't calculated, but taken as 0.1 eV. The transitions between bands are smeared by 0.1 eV, and their lifetimes, which would smooth peaks and dips, are left out.", "A reflectance is a flat surface's at normal incidence, and the colour is that of its mirror reflection in daylight. They and ε are means over polarisations. The film is free-standing and has that mean ε, and the sunlight is AM1.5G. The sphere is far smaller than the wavelength, and a value for a range is a mean over photon energy. The dip is the lowest clear local minimum from 390 to 750 nm, and its place is only rough.", "The lowest plasmon is taken as the first energy at which ε₁ rises through zero with an ε₂ under 2, or under 5 if that zero is sharp. The strongest peak of energy loss can lie far higher. Over 8 eV ε₁ often grazes zero, so the plasmon can be many eV wide, and another zero could have counted. Its energy hasn't been tested against measurement."], "structure": {"cell": {"a": 3.399, "c": 8.51}, "sites": [["Hf", "1a", 0, 0, 0], ["Hf", "1b", 0.5, 0.5, 0.499], ["Pd", "1a", 0, 0, 0.3231], ["Pd", "1a", 0, 0, 0.6598], ["Pd", "1b", 0.5, 0.5, 0.8483], ["Cu", "1b", 0.5, 0.5, 0.1686]], "relaxed_in": "r²SCAN", "starting_structure": "a calculated one from the Open Quantum Materials Database"}, "values": {"unscreened_plasma_energy_of_free_electrons_eV": 4.17, "least_unscreened_plasma_energy_over_polarisations_eV": 3.45, "polarisation_of_plasmon_and_onset": "across c", "lowest_plasmon_eV": 11.35, "interband_onset_eV": null, "reflectance_percent": {"450 nm": 42, "550 nm": 37, "633 nm": 32, "650 nm": 32}, "permittivity_at_633_nm": {"ε1": 7.2, "ε2": 6.9}, "dip_in_reflectance": {"wavelength_nm": 650, "reflectance_percent": 32}, "interband_ε2": {"0.5 eV": 58, "0.75 eV": 27, "1 eV": 24, "1.25 eV": 13, "1.5 eV": 7.3, "2 eV": 6.8, "3 eV": 13, "5 eV": 13}, "colour_CIELAB": {"L*": 67, "a*": -3, "b*": -7, "C*": 7}, "sunlight_absorbed_by_an_opaque_piece_percent": 51, "daylight_through_a_10_nm_film_percent": 40, "width_of_hyperbolic_range_eV": 0.0, "absorption_of_a_small_sphere_in_water_um2_per_um3": {"400 to 700 nm": 11, "700 to 1350 nm": 10}, "mean_interband_ε2_from_800_to_2500_nm": 22}, "ground_state": {"method": "r²SCAN", "program": "dft", "energy_above_hull_meV_per_atom": 0, "magnetic_order": "none"}, "notes_on_the_results": {"notes": ["The free electrons' plasma energy is 4.17 eV (4.5 across c and 3.4 along c). The plasmon is given for light polarised across c, where the crystal conducts best. That polarisation's ε₁ first rises through zero at 1.73 eV, but with an ε₂ of 7.5 that is too damped to count as a plasmon. The lowest zero that is sharp, or has little loss, is the plasmon at 11.35 eV.", "Up to 8 eV, the mean ε₂ of the transitions between bands has a local peak of 17 at 3.9 eV. For light polarised across c, the ε₂ of the transitions between bands is already over 1 at 0.3 eV, the lowest energy that is looked at, so no onset is given. A clear window, in which it stays under 1 just above the plasmon, is looked for only where the plasmon lies under 5 eV.", "At 633 nm, depending on the polarisation, it reflects 30% across c and 36% along c, a contrast of 6 points.", "Between 0.5 and 5 eV, a small sphere of it in water absorbs with its most prominent peak at 1.63 eV, where its cross-section for each volume is 16 μm² per μm³ and ε is −2.0 + 8.0i for the polarisation that absorbs most. By 5 eV that cross-section has risen further, to 39. The sphere's plasmon needs ε₁ near −3.5 and a small ε₂.", "From 1.22 eV to 1.72 eV, ε₁ is negative for one polarisation and positive for another, and that is the widest of several such stretches. But to count as hyperbolic it has to be larger in size than ε₂ in both, and no such range is 0.05 eV wide. Within that stretch it comes nearest at 1.42 eV, where ε is −8.6 + 9.9i across c and 5.3 + 6.1i along c."]}, "run_times": {"this_property": ["r²SCAN single point with independent-particle optics (6 atoms, 588 k-points, 55 empty bands, k·p interpolation between the k-points): 41 min on 4 vCPUs (AMD EPYC)."]}}